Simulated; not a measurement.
{"formula": "Zr2O(AsO4)2", "space_group": "C2/m", "property": "band gap", "method": {"name": "HSE06, without phonons or spin–orbit coupling, but for the values that name the coupling", "program": "dft"}, "notes": ["HSE06's band edges were sought on its k-mesh, at points where the ground state's bands lie at or near their edges, and where its own levels pointed to a narrower gap. So a place that symmetry doesn't fix is usually taken from those bands, and is only rough.", "Coordinates of k are in the reciprocal axes of the conventional cell."], "caution": "The crystal's structure or ground state is in some doubt; see the notes after the results.", "structure": {"cell": {"a": 14.041, "b": 6.864, "c": 10.437, "beta": 132.33}, "sites": [["Zr", "4i", 0.0447, 0, 0.3599], ["Zr", "4i", 0.1502, 0, 0.0946], ["As", "4i", 0.25, 0, 0.8375], ["As", "4i", 0.373, 0, 0.5437], ["O", "4i", 0.042, 0, 0.1564], ["O", "4i", 0.1115, 0, 0.6247], ["O", "4i", 0.168, 0, 0.9055], ["O", "4i", 0.2446, 0, 0.5265], ["O", "4i", 0.3221, 0, 0.3444], ["O", "8j", 0.0377, 0.3003, 0.3509], ["O", "8j", 0.1608, 0.3019, 0.0969]], "relaxed_in": "r²SCAN", "starting_structure": "a guess, made by putting other elements into another crystal's structure, and relaxing or resizing it with learned potentials"}, "values": {"band_gap_eV": 6.36, "gap_type": "indirect", "valence_top_at": "near k = (0.78, 0, −0.67)", "conduction_bottom_at": "near k = (0.8, 0.4, −0.34)", "least_direct_gap_eV": 6.45, "least_direct_gap_at": "near k = (0.78, 0, −0.67)", "band_gap_with_spin_orbit_eV": 6.36}, "ground_state": {"method": "r²SCAN", "program": "dft", "energy_above_hull_meV_per_atom": 0, "band_gap_eV": 5.14, "magnetic_order": "none"}, "notes_on_the_results": {"notes": ["Spin–orbit coupling doesn't change the gap in r²SCAN on this structure, and so is taken not to change HSE06's.", "The remaining notes are on the crystal's structure and ground state.", "Learned potentials relaxed some other structures of this formula and put them higher, and DFT didn't calculate them, so one may still be lower."], "on_the_method": {"known_error": "In our tests on 19 crystals other than halides to which it gave over 6 eV, HSE06 missed the measured gap, mostly an edge of absorption, by 0.65 eV on average, and was usually too narrow."}}, "run_times": {"this_property": ["HSE06 single point with band energies (26 atoms, 18 k-points, bands at 7 k-points): 39 s on 16 vCPUs (AMD EPYC).", "r²SCAN+SOC single point with band energies (26 atoms, 36 k-points, with a search for the band edges over many further k-points): 26 s on 16 vCPUs (AMD EPYC).", "Together these used 17 vCPU-minutes.", "Of these, the runs added for a study of the band edges with spin–orbit coupling (methods run: r²SCAN+SOC) used 6.9 vCPU-minutes.", "A calculation may also rest on runs that weren't added for it."]}}